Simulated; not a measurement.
{"series": "The ions of Y(OH)X2, in the gas", "what_changes": "the ligand X", "about": "These values are gathered from the members' own records, and the series may have further members that aren't given here. A pair of members is compared in the methods that have both. The methods disagree on it if two put it in opposite orders, each by more than any stated margin, and it's otherwise too close to tell if one is within that margin. Signs are counted likewise. A percentage is null where the mean size is within the margin. Agreement between methods doesn't show that they're right.", "quantities": [{"quantity": "the vertical ionisation energy, in eV", "methods_and_checks": ["Single points in PySCF, in a triple-zeta basis with diffuse functions (quadruple zeta for CCSD(T)), on ωB97X-D3(BJ) structures, with a shared spin–orbit shift and, unless the value is vertical, zero-point energy. A member may never have been made. The check that follows covers only the members that are marked as within it. On 24 measured vertical ionisation energies of transition metals' compounds (d⁰ and d¹⁰ halides and oxides, metallocenes and two carbonyls), ωB97M-V is off by a mean of 0.22 eV (2.3%), which passes the limit of 5% that was set beforehand, as do its trends."], "members": [{"member": "YH2(OH) (X = H)", "ωB97M-V": 9.15, "PBE0-D3(BJ)": 8.78, "r²SCAN-D4": 8.57, "B2GP-PLYP-D3(BJ)": 8.97, "CCSD(T)": 9.15}, {"member": "YMe2(OH) (X = Me)", "ωB97M-V": 8.45, "PBE0-D3(BJ)": 8.07, "r²SCAN-D4": 7.82, "B2GP-PLYP-D3(BJ)": 8.26, "CCSD(T)": 8.46}, {"member": "YEt2(OH) (X = Et)", "note": "YEt2(OH) has 2 further Y–C contacts at a bonding distance (2.73 Å) and 2 further Y–H contacts at a bonding distance (2.36 Å).", "ωB97M-V": 7.86, "PBE0-D3(BJ)": 7.5, "r²SCAN-D4": 7.3, "B2GP-PLYP-D3(BJ)": 7.66, "CCSD(T)": 7.83}, {"member": "YI2(OH) (X = I)", "ωB97M-V": 9.45, "PBE0-D3(BJ)": 9.04, "r²SCAN-D4": 8.88, "B2GP-PLYP-D3(BJ)": 9.25, "CCSD(T)": 9.45}, {"member": "Y(NMe2)2(OH) (X = NMe2, dimethylamido)", "ωB97M-V": 7.54, "PBE0-D3(BJ)": 7.08, "r²SCAN-D4": 6.81, "B2GP-PLYP-D3(BJ)": 7.53, "CCSD(T)": 7.6}, {"member": "Y(NEtMe)2(OH) (X = NEtMe, ethylmethylamido)", "ωB97M-V": 7.37, "PBE0-D3(BJ)": 6.94, "r²SCAN-D4": 6.69, "B2GP-PLYP-D3(BJ)": 7.37}, {"member": "Y(OH)(OEt)2 (X = OEt, ethoxo)", "ωB97M-V": 9.39, "PBE0-D3(BJ)": 8.81, "r²SCAN-D4": 8.39, "B2GP-PLYP-D3(BJ)": 9.51, "CCSD(T)": 9.55}, {"member": "Y(OH)(OiPr)2 (X = OiPr, isopropoxo)", "ωB97M-V": 9.28, "PBE0-D3(BJ)": 8.71, "r²SCAN-D4": 8.3, "B2GP-PLYP-D3(BJ)": 9.4}], "agreement": {"margin": 0.05, "all methods": {"on_each_member's_sign": {"agree": 8, "disagree": 0}, "on_each_pair's_order": {"agree": 24, "disagree": 4}}, "PBE0-D3(BJ) against ωB97M-V": {"on_each_member's_sign": {"agree": 8, "disagree": 0}, "on_each_pair's_order": {"agree": 26, "disagree": 1, "too_close_to_tell": 1}, "mean_difference": -0.445, "mean_absolute_difference_as_percent_of_the_mean_size": 5.2, "mean_absolute_difference_in_changes_between_members_as_percent_of_their_mean_size": 9.7}, "r²SCAN-D4 against ωB97M-V": {"on_each_member's_sign": {"agree": 8, "disagree": 0}, "on_each_pair's_order": {"agree": 26, "disagree": 2}, "mean_difference": -0.716, "mean_absolute_difference_as_percent_of_the_mean_size": 8.4, "mean_absolute_difference_in_changes_between_members_as_percent_of_their_mean_size": 19.6}, "B2GP-PLYP-D3(BJ) against ωB97M-V": {"on_each_member's_sign": {"agree": 8, "disagree": 0}, "on_each_pair's_order": {"agree": 26, "disagree": 2}, "mean_difference": -0.0675, "mean_absolute_difference_as_percent_of_the_mean_size": 1.5, "mean_absolute_difference_in_changes_between_members_as_percent_of_their_mean_size": 15.9}, "CCSD(T) against ωB97M-V": {"on_each_member's_sign": {"agree": 6, "disagree": 0}, "on_each_pair's_order": {"agree": 14, "disagree": 1}, "mean_difference": 0.0333, "mean_absolute_difference_as_percent_of_the_mean_size": 0.5, "mean_absolute_difference_in_changes_between_members_as_percent_of_their_mean_size": 7.7}}}, {"quantity": "the adiabatic ionisation energy, in eV", "methods_and_checks": ["Single points in PySCF, in a triple-zeta basis with diffuse functions (quadruple zeta for CCSD(T)), on ωB97X-D3(BJ) structures, with a shared spin–orbit shift and, unless the value is vertical, zero-point energy. A member may never have been made. Each ion has the lowest form that any start reached. Other isomers weren't searched for, and may lie lower. The check that follows covers only the members that are marked as within it. On 23 measured adiabatic ionisation energies of transition metals' compounds (small oxides, carbonyls, Cp compounds and three monofluorides), ωB97M-V is off by a mean of 0.22 eV (2.9%), which passes the limit of 5% that was set beforehand, as do its trends."], "members": [{"member": "YH2(OH) (X = H)", "note": "YH2(OH)⁺ has 1 new H–H contact at a bonding distance (0.75 Å). So this value isn't comparable with an intact ion's.", "ωB97M-V": 7.16, "PBE0-D3(BJ)": 6.98, "r²SCAN-D4": 6.89, "B2GP-PLYP-D3(BJ)": 6.96, "CCSD(T)": 7.1}, {"member": "YMe2(OH) (X = Me)", "ωB97M-V": 7.77, "PBE0-D3(BJ)": 7.6, "r²SCAN-D4": 7.44, "B2GP-PLYP-D3(BJ)": 7.66, "CCSD(T)": 7.77}, {"member": "YEt2(OH) (X = Et)", "note": "YEt2(OH) has 2 further Y–C contacts at a bonding distance (2.73 Å) and 2 further Y–H contacts at a bonding distance (2.36 Å).", "ωB97M-V": 7.05, "PBE0-D3(BJ)": 6.89, "r²SCAN-D4": 6.77, "B2GP-PLYP-D3(BJ)": 6.97, "CCSD(T)": 7.08}, {"member": "YI2(OH) (X = I)", "note": "YI2(OH)⁺ has 1 new I–I contact at a bonding distance (3.20 Å). So this value isn't comparable with an intact ion's.", "ωB97M-V": 8.72, "PBE0-D3(BJ)": 8.56, "r²SCAN-D4": 8.55, "B2GP-PLYP-D3(BJ)": 8.68, "CCSD(T)": 8.82}, {"member": "Y(NMe2)2(OH) (X = NMe2, dimethylamido)", "ωB97M-V": 6.92, "PBE0-D3(BJ)": 6.77, "r²SCAN-D4": 6.62, "B2GP-PLYP-D3(BJ)": 6.93, "CCSD(T)": 7.02}, {"member": "Y(NEtMe)2(OH) (X = NEtMe, ethylmethylamido)", "note": "Y(NEtMe)2(OH)⁺ has 1 new Y–C contact at a bonding distance (2.79 Å). So this value isn't comparable with an intact ion's.", "ωB97M-V": 6.68, "PBE0-D3(BJ)": 6.53, "r²SCAN-D4": 6.41, "B2GP-PLYP-D3(BJ)": 6.67}, {"member": "Y(OH)(OEt)2 (X = OEt, ethoxo)", "ωB97M-V": 8.59, "PBE0-D3(BJ)": 8.4, "r²SCAN-D4": 8.24, "B2GP-PLYP-D3(BJ)": 8.7, "CCSD(T)": 8.78}, {"member": "Y(OH)(OiPr)2 (X = OiPr, isopropoxo)", "ωB97M-V": 8.53, "PBE0-D3(BJ)": 8.34, "r²SCAN-D4": 8.18, "B2GP-PLYP-D3(BJ)": 8.62}], "agreement": {"margin": 0.05, "all methods": {"on_each_member's_sign": {"agree": 8, "disagree": 0}, "on_each_pair's_order": {"agree": 24, "disagree": 0, "too_close_to_tell": 4}}, "PBE0-D3(BJ) against ωB97M-V": {"on_each_member's_sign": {"agree": 8, "disagree": 0}, "on_each_pair's_order": {"agree": 28, "disagree": 0}, "mean_difference": -0.169, "mean_absolute_difference_as_percent_of_the_mean_size": 2.2, "mean_absolute_difference_in_changes_between_members_as_percent_of_their_mean_size": 2.0}, "r²SCAN-D4 against ωB97M-V": {"on_each_member's_sign": {"agree": 8, "disagree": 0}, "on_each_pair's_order": {"agree": 28, "disagree": 0}, "mean_difference": -0.29, "mean_absolute_difference_as_percent_of_the_mean_size": 3.8, "mean_absolute_difference_in_changes_between_members_as_percent_of_their_mean_size": 6.7}, "B2GP-PLYP-D3(BJ) against ωB97M-V": {"on_each_member's_sign": {"agree": 8, "disagree": 0}, "on_each_pair's_order": {"agree": 24, "disagree": 0, "too_close_to_tell": 4}, "mean_difference": -0.0288, "mean_absolute_difference_as_percent_of_the_mean_size": 1.1, "mean_absolute_difference_in_changes_between_members_as_percent_of_their_mean_size": 12.5}, "CCSD(T) against ωB97M-V": {"on_each_member's_sign": {"agree": 6, "disagree": 0}, "on_each_pair's_order": {"agree": 13, "disagree": 0, "too_close_to_tell": 2}, "mean_difference": 0.06, "mean_absolute_difference_as_percent_of_the_mean_size": 1.0, "mean_absolute_difference_in_changes_between_members_as_percent_of_their_mean_size": 11.4}}}, {"quantity": "the adiabatic electron affinity, in eV", "methods_and_checks": ["Single points in PySCF, in a triple-zeta basis with diffuse functions (quadruple zeta for CCSD(T)), on ωB97X-D3(BJ) structures, with a shared spin–orbit shift and, unless the value is vertical, zero-point energy. A member may never have been made. Each ion has the lowest form that any start reached. Other isomers weren't searched for, and may lie lower. The check that follows covers only the members that are marked as within it. On 36 measured adiabatic electron affinities of transition metals' compounds (mostly oxides and carbonyls, with only two halides), ωB97M-V is off by a mean of 0.20 eV (9.8%), which passes the limit of 12% that was set beforehand, as do its trends."], "members": [{"member": "YH2(OH) (X = H)", "ωB97M-V": 0.53, "PBE0-D3(BJ)": 0.73, "r²SCAN-D4": 0.78, "B2GP-PLYP-D3(BJ)": 0.66, "CCSD(T)": 0.7}, {"member": "YMe2(OH) (X = Me)", "ωB97M-V": 0.52, "PBE0-D3(BJ)": 0.7, "r²SCAN-D4": 0.74, "B2GP-PLYP-D3(BJ)": 0.66, "CCSD(T)": 0.72}, {"member": "YEt2(OH) (X = Et)", "note": "YEt2(OH) has 2 further Y–C contacts at a bonding distance (2.73 Å) and 2 further Y–H contacts at a bonding distance (2.36 Å). YEt2(OH)⁻ has 2 stretched or broken Y–H bonds (3.42 Å). So this value isn't comparable with an intact ion's.", "ωB97M-V": 0.31, "PBE0-D3(BJ)": 0.48, "r²SCAN-D4": 0.46, "B2GP-PLYP-D3(BJ)": 0.45, "CCSD(T)": 0.53}, {"member": "YI2(OH) (X = I)", "ωB97M-V": 1.23, "PBE0-D3(BJ)": 1.31, "r²SCAN-D4": 1.36, "B2GP-PLYP-D3(BJ)": 1.27, "CCSD(T)": 1.34}, {"member": "Y(NMe2)2(OH) (X = NMe2, dimethylamido)", "ωB97M-V": 0.28, "PBE0-D3(BJ)": 0.45, "r²SCAN-D4": 0.51, "B2GP-PLYP-D3(BJ)": 0.39, "CCSD(T)": 0.46}, {"member": "Y(NEtMe)2(OH) (X = NEtMe, ethylmethylamido)", "ωB97M-V": 0.26, "PBE0-D3(BJ)": 0.45, "r²SCAN-D4": 0.49, "B2GP-PLYP-D3(BJ)": 0.37}, {"member": "Y(OH)(OEt)2 (X = OEt, ethoxo)", "ωB97M-V": 0.31, "PBE0-D3(BJ)": 0.49, "r²SCAN-D4": 0.53, "B2GP-PLYP-D3(BJ)": 0.42, "CCSD(T)": 0.47}, {"member": "Y(OH)(OiPr)2 (X = OiPr, isopropoxo)", "ωB97M-V": 0.33, "PBE0-D3(BJ)": 0.51, "r²SCAN-D4": 0.56, "B2GP-PLYP-D3(BJ)": 0.44}], "agreement": {"margin": 0.05, "all methods": {"on_each_member's_sign": {"agree": 8, "disagree": 0}, "on_each_pair's_order": {"agree": 18, "disagree": 1, "too_close_to_tell": 9}}, "PBE0-D3(BJ) against ωB97M-V": {"on_each_member's_sign": {"agree": 8, "disagree": 0}, "on_each_pair's_order": {"agree": 18, "disagree": 0, "too_close_to_tell": 10}, "mean_difference": 0.169, "mean_absolute_difference_as_percent_of_the_mean_size": 35.8, "mean_absolute_difference_in_changes_between_members_as_percent_of_their_mean_size": 11.2}, "r²SCAN-D4 against ωB97M-V": {"on_each_member's_sign": {"agree": 8, "disagree": 0}, "on_each_pair's_order": {"agree": 18, "disagree": 0, "too_close_to_tell": 10}, "mean_difference": 0.208, "mean_absolute_difference_as_percent_of_the_mean_size": 44.0, "mean_absolute_difference_in_changes_between_members_as_percent_of_their_mean_size": 14.7}, "B2GP-PLYP-D3(BJ) against ωB97M-V": {"on_each_member's_sign": {"agree": 8, "disagree": 0}, "on_each_pair's_order": {"agree": 18, "disagree": 0, "too_close_to_tell": 10}, "mean_difference": 0.111, "mean_absolute_difference_as_percent_of_the_mean_size": 23.6, "mean_absolute_difference_in_changes_between_members_as_percent_of_their_mean_size": 10.5}, "CCSD(T) against ωB97M-V": {"on_each_member's_sign": {"agree": 6, "disagree": 0}, "on_each_pair's_order": {"agree": 11, "disagree": 0, "too_close_to_tell": 4}, "mean_difference": 0.173, "mean_absolute_difference_as_percent_of_the_mean_size": 32.7, "mean_absolute_difference_in_changes_between_members_as_percent_of_their_mean_size": 12.1}}}, {"quantity": "the peak of the total cross section for ionisation by electrons, in Å²", "methods_and_checks": ["The binary-encounter-Bethe (BEB) model, on PySCF's Hartree–Fock orbitals with its threshold moved to DFT's ionisation energy, or on G₀W₀'s levels from ωB97X-D3(BJ). Both have core potentials beyond Ne. On 1 measured peak cross section of a transition metal's compound, BEB on Hartree–Fock's levels is off by 0.30 Å² (2.0%), but that is too few to judge."], "members": [{"member": "YH2(OH) (X = H)", "BEB on Hartree–Fock's levels": 7.49, "BEB on G₀W₀'s levels": 8.24}, {"member": "YMe2(OH) (X = Me)", "BEB on Hartree–Fock's levels": 13.0, "BEB on G₀W₀'s levels": 14.5}, {"member": "YEt2(OH) (X = Et)", "note": "YEt2(OH) has 2 further Y–C contacts at a bonding distance (2.73 Å) and 2 further Y–H contacts at a bonding distance (2.36 Å).", "BEB on Hartree–Fock's levels": 17.9, "BEB on G₀W₀'s levels": 20.2}, {"member": "YI2(OH) (X = I)", "BEB on Hartree–Fock's levels": 16.3, "BEB on G₀W₀'s levels": 17.9}, {"member": "Y(NMe2)2(OH) (X = NMe2, dimethylamido)", "BEB on Hartree–Fock's levels": 22.1, "BEB on G₀W₀'s levels": 25.2}, {"member": "Y(NEtMe)2(OH) (X = NEtMe, ethylmethylamido)", "BEB on Hartree–Fock's levels": 27.2, "BEB on G₀W₀'s levels": 31.1}, {"member": "Y(OH)(OEt)2 (X = OEt, ethoxo)", "BEB on Hartree–Fock's levels": 20.1, "BEB on G₀W₀'s levels": 22.7}, {"member": "Y(OH)(OiPr)2 (X = OiPr, isopropoxo)", "BEB on Hartree–Fock's levels": 25.1, "BEB on G₀W₀'s levels": 28.5}], "agreement": {"BEB on G₀W₀'s levels against BEB on Hartree–Fock's levels": {"on_each_member's_sign": {"agree": 8, "disagree": 0}, "on_each_pair's_order": {"agree": 28, "disagree": 0}, "mean_difference": 2.39, "mean_absolute_difference_as_percent_of_the_mean_size": 12.8, "mean_absolute_difference_in_changes_between_members_as_percent_of_their_mean_size": 16.7}}}, {"quantity": "the mean static electronic polarisability, in Å³", "methods_and_checks": ["ωB97M-V without its VV10 term, in PySCF, with all electrons in x2c-TZVPPall and diffuse functions. The polarisability is the electronic part alone, from the dipole in small static fields. The check that follows covers only the members that are marked as within it. On 16 measured polarisabilities (of hydrides, halides, three metallocenes and OsO4), ωB97M-V is off by a mean of 0.31 Å³ (3.6%), which passes the limit of 6% that was set beforehand, as do its trends."], "members": [{"member": "YH2(OH) (X = H)", "ωB97M-V": 7.78}, {"member": "YMe2(OH) (X = Me)", "ωB97M-V": 10.8}, {"member": "YEt2(OH) (X = Et)", "note": "YEt2(OH) has 2 further Y–C contacts at a bonding distance (2.73 Å) and 2 further Y–H contacts at a bonding distance (2.36 Å).", "ωB97M-V": 14.4}, {"member": "YI2(OH) (X = I)", "ωB97M-V": 17.0}, {"member": "Y(NMe2)2(OH) (X = NMe2, dimethylamido)", "ωB97M-V": 17.4}, {"member": "Y(NEtMe)2(OH) (X = NEtMe, ethylmethylamido)", "ωB97M-V": 20.9}, {"member": "Y(OH)(OEt)2 (X = OEt, ethoxo)", "ωB97M-V": 15.3}, {"member": "Y(OH)(OiPr)2 (X = OiPr, isopropoxo)", "ωB97M-V": 18.9}]}]}